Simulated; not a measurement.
{"material": "amorphous Zr₇₄B₁₇Si₉", "nominal_atomic_percent": {"B": 17.0, "Si": 9.0, "Zr": 74.0}, "how_its_cells_were_made": "The learned potential PET-MAD-S 1.6 cooled 6 melts of about 100 atoms (starting temperature 3800 to 4200 K) at 110 to 120 K/ps, with its pressure corrected to DFT's, to 45% of their starting temperature, and then to 300 K in a few ps. VASP, in r²SCAN at one k-point, without spin, then relaxed each glass's atoms and volume at 0 K. So fast a quench leaves more disorder than a real glass has, and the composition may really crystallise or unmix.", "cell": "Number 6 of 6. One cell's values scatter about the glass's.", "atoms_in_the_cell": {"B": 18, "Si": 9, "Zr": 76}, "structure": {"method": "A learned potential's quench, relaxed in r²SCAN by VASP.", "cubic_cell_side_angstrom": 12.585, "positions_angstrom": {"B": [[2.03, 12.43, 3.54], [6.68, 6.42, 11.6], [5.67, 10.29, 10.17], [6.6, 1.95, 1.35], [2.96, 6.34, 2.03], [5.82, 7.41, 8.2], [1.61, 11.92, 5.14], [4.42, 5.34, 2.48], [3.73, 5.9, 5.45], [2.97, 1.88, 1.29], [2.38, 1.42, 2.82], [2.08, 11.95, 11.31], [9.55, 0.84, 10.4], [4.84, 5.01, 4.28], [11.93, 4.94, 8.35], [6.63, 3.43, 7.65], [7.47, 6.17, 0.52], [0.32, 8.15, 0.51]], "Si": [[4.56, 5.6, 11.2], [3.04, 1.33, 8.09], [8.74, 11.18, 1.21], [8.81, 10.13, 8.54], [9.83, 2.39, 4.29], [10.77, 6.43, 9.26], [2.33, 4.7, 10.58], [5.76, 0.86, 4.76], [1.34, 3.08, 5.75]], "Zr": [[6.16, 6.03, 6.22], [10.27, 9.47, 6.15], [7.85, 8.11, 4.68], [3.21, 4.26, 0.54], [1.48, 7.42, 4.29], [3.06, 10.28, 4.04], [6.23, 9.85, 2.4], [7.38, 12.16, 9.71], [4.19, 3.67, 6.47], [0.2, 1.41, 3.97], [6.4, 4.04, 12.56], [8.51, 7.5, 7.86], [2.51, 9.63, 9.19], [11.37, 9.2, 9.0], [11.33, 9.92, 1.27], [9.08, 4.62, 7.94], [4.78, 8.15, 10.36], [11.12, 2.54, 9.35], [10.65, 0.51, 1.98], [10.48, 12.5, 5.21], [11.09, 7.65, 11.73], [8.22, 0.94, 12.45], [1.97, 1.89, 11.29], [8.9, 5.38, 11.12], [10.39, 2.96, 12.42], [11.02, 7.68, 3.37], [0.73, 9.76, 6.63], [0.49, 5.96, 1.5], [11.81, 0.46, 11.58], [0.67, 9.95, 11.56], [9.85, 5.73, 1.32], [12.55, 10.77, 3.78], [6.49, 5.39, 9.32], [3.68, 10.41, 12.52], [2.2, 7.13, 11.9], [4.18, 12.16, 9.96], [11.31, 6.72, 6.56], [6.08, 9.81, 7.89], [7.7, 2.63, 9.89], [4.95, 1.23, 12.39], [5.15, 7.19, 0.78], [9.15, 10.37, 3.66], [5.74, 1.1, 7.51], [11.85, 4.56, 3.69], [0.58, 2.68, 1.37], [3.72, 5.94, 8.47], [8.89, 1.83, 7.18], [2.49, 4.32, 3.63], [4.55, 7.44, 3.75], [0.44, 0.64, 6.81], [9.75, 10.8, 11.26], [9.3, 5.26, 4.79], [4.36, 12.47, 2.42], [7.91, 11.77, 6.34], [4.99, 2.84, 2.78], [1.46, 5.68, 6.39], [3.71, 8.22, 6.61], [0.9, 6.96, 9.04], [8.5, 3.29, 2.16], [4.5, 3.05, 9.83], [0.97, 12.11, 9.25], [11.37, 3.39, 6.45], [7.08, 3.2, 5.11], [3.18, 1.19, 5.16], [10.5, 12.23, 8.46], [12.28, 4.75, 11.07], [3.39, 11.41, 6.97], [7.69, 0.47, 3.05], [5.78, 10.68, 4.88], [6.51, 10.8, 12.28], [1.38, 3.52, 8.45], [8.41, 8.39, 0.99], [6.91, 5.77, 2.91], [7.69, 8.55, 10.51], [1.45, 12.24, 1.19], [2.02, 8.86, 1.86]]}}, "density": {"method": "The volume that VASP's r²SCAN gave after the learned potential's quench.", "known_error": "Against 31 measured amorphous metals it was 3% high on average, and its root-mean-square error in a change was 9%.", "g_per_cm3": 6.15}, "resistivity": {"method": "Calculated by the Kubo–Greenwood formula, in r²SCAN without spin, by our plane-wave PAW DFT code, at 500 eV on a shifted 3×3×3 mesh. The formula's delta function is broadened to a half-width of 0.1 eV at 1/e of its height. The conductivity is averaged over the axes. The structure is VASP's relaxed one, with no thermal motion, so the temperature enters only by the Fermi function. Spin–orbit coupling, localisation beyond the cell, and a real sample's impurities, voids and surfaces are left out.", "known_error": "It narrowly missed our bar on 93 measured amorphous metals with under 40% of Mn, Fe and Co. It was about 10% low on average, and the root-mean-square error of the logarithm was 26% (32% among films), against 53% for one constant. By a split made afterwards, the 71 that are based on transition metals give 21% against 28%, with 83% of clearly different pairs in the right order, where our bar is 85%. All ten that measure over 300 µΩ cm came out at 0.4 to 0.7 of that. Only one of the 93 held nitrogen, and none was a boride or phosphide of an early transition metal.", "cautions": ["Some of these results are doubtful; see the notes after them."], "at_300_k_microohm_cm": 187.0, "at_other_broadenings_microohm_cm": {"0.05 eV": 194.0, "0.2 eV": 176.0, "0.4 eV": 170.0}, "notes_on_the_results": {"cautions": ["In this cell, the program found no broadening at which the conductivity is level at 300 K.", "Among the checked alloys that were calculated at 100 to 200 µΩ cm, one constant did as well as this method (22%), so a small difference from another such alloy may not be real."]}}, "density_of_states": {"method": "Our sums over the same levels, in r²SCAN without spin, by our plane-wave PAW DFT code, each broadened by exp(−x²/s²) with s = 0.15 eV, and counting both spins.", "known_error": "It wasn't checked against measurements. A measured Sommerfeld coefficient is larger than the bare one, by the electrons' coupling to vibrations and spins.", "at_the_fermi_level_per_ev_and_atom": 0.82}, "run_times": ["r²SCAN ground state and Kubo–Greenwood sums in our DFT code (103 atoms): 265 s on 16 vCPUs (AMD EPYC)."]}